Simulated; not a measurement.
{"step": "AlH3F* → AlH3* + F*", "face": "Al₃Ta(110)", "about": "Part of a network of reactions for the thermal atomic layer deposition of Al3Ta on itself. The slab was cut from the crystal at rev-vdW-DF2's lattice (a = 3.846, c = 8.550 Å), and is 8.1 Å thick, with its lowest 57% of atoms held and Al outermost. In rev-vdW-DF2 it had the lowest surface energy of 23 endings of 9 low-index faces that aren't polar, each in its smallest cell, at chemical potentials midway between those of the film's equilibria with its two neighbouring solids. In rev-vdW-DF2's tests of this slab with Cl, CO and an adatom, a finer k-mesh than the energies' moved an energy of adsorption by up to 0.01 eV (0.7%), a wider cell (where the site was the same) by 0.01 eV (0.6%), and more held layers by 0.04 eV (2.3%), where the percentages are of those energies' mean size.", "method": "Plane-wave PAW DFT in our DFT code. rev-vdW-DF2 made the structures and vibrations, from starts that learned potentials proposed, and r²SCAN+rVV10, optB88-vdW and RPBE are single points on those structures. optB88-vdW is close kin to rev-vdW-DF2, so their agreement shows little, and RPBE has no dispersion, so it binds large fragments too weakly. A star marks what is adsorbed. Each fragment is alone in its cell on a clean face, where a film that grows is crowded and rough. Energies are electronic, with no zero-point energy unless they say so. The slab is Al66Ta18, with its lowest 48 atoms held, in a cell of 1.40 nm² by 25 Å, with a dipole correction. Its k-mesh is 2×2 shifted for structures and 3×3 for energies, which are extrapolated from a Gaussian smearing of 0.2 eV. Each energy had a search for lower electronic states. rev-vdW-DF2's also tested for a magnet, and the other methods have spin only where it found one. Wavenumbers are with the slab held still, so by the reduced mass the stretch of a bond to one of its atoms is too low, by up to about half where that atom is much the lighter. Reactants and products are each at their lowest found, and apart, from runs that aren't among those timed here. Atoms count as bonded within 1.22 times the sum of their covalent radii plus 0.1 Å, and hollows of different stacking aren't told apart.", "search": "The learned potential PET-MAD began 18 scans and 40 guesses with the bonds half made, and refined the lowest, which it also tried at 24 other places. Another learned potential climbed from 32 copies of the lowest tops. DFT tried 2 of the lowest paths, and a lower one may exist. Moves between sites and conformers are taken to be faster than the step. One calculator jumped between all these structures, which is the likely cause of any warning on its trajectory's energy.", "known_errors": ["Against 15 barriers of small molecules on Ru, Rh, Ir and NiAl, derived from measurements (three are those of functionals that match molecular beams, one of them RPBE), the mean absolute error was 0.41 eV (46% of the mean size) in rev-vdW-DF2, 0.50 (55%) in r²SCAN+rVV10, 0.35 (39%) in optB88-vdW and 0.16 (18%) in RPBE. On average rev-vdW-DF2 put the 7 from the gas 0.56 eV (77%) too low, the 5 splittings on the surface 0.29 eV (31%) too low and the 3 recombinations 0.28 eV (22%) too high. In rev-vdW-DF2, 29 differences between them of over 0.2 eV (0.87 on average) were 58% off, and 86% had the right sign. So rev-vdW-DF2 missed our pass mark (0.2 eV and 25%, with differences under 50% off and 85% right in sign). RPBE met it. Trends between faces are barely tested. No measured case had a halogen, a precursor or a large ligand, or was on Mo or a silicide.", "In all 26 whole reactions that were checked against tabulated enthalpies (of metal halides, carbonyls and RuO₄), all four methods put the way from the gaseous precursor to the film too far uphill, by a mean 1.6 to 1.9 eV a molecule (47% to 57% of the mean size). Their spread doesn't show this error, and how it's shared among the steps is unknown.", "A random 162 steps were searched again on PET-MAD alone, about three times as hard and from another seed. In rev-vdW-DF2 its top was over 0.1 eV lower (about 14% of a typical barrier) in 24, and that much higher in 11. Only 10 of the lower ones were converged saddles that lead to the products, and those were at most 0.5 eV lower.", "As a test of the program alone, VASP made r²SCAN+rVV10 single points on the same structures for 1099 steps of smaller fragments without spin. Its barriers differed from our DFT code's by a mean 0.004 eV (0.6% of their mean size), and by at most 0.03."], "outcome": "On the lowest proposed path DFT couldn't converge this step's saddle, so the barrier is only an estimate, which may be too high or too low. The top is no stationary point: DFT relaxed it with its reacting coordinates held where PET-MAD's path was highest, and with springs on any other bond within the adsorbate that was about to part. ", "reaction_energy_eV": {"rev-vdW-DF2": 0.02, "r²SCAN+rVV10": 0.06, "optB88-vdW": 0.0, "RPBE": -0.03, "range": "0.09 eV, of values near zero (0.06 eV without RPBE)", "signs": "too near zero to tell"}, "in_rev-vdW-DF2": {"apart": {"AlH3F*": "Al to 4 Al and 1 Ta; F to 1 Al; H to 1 Al (×3)", "AlH3*": "Al to 2 Al and 1 Ta; H to 1 Al (×2)", "F*": "F to 2 Al"}, "at_the_top": {"bonds_to_the_slab_Å": {"Al1–Al(s)": [2.69, 2.71, 3.14, 3.17], "Al1–Ta(s)": [2.81], "F2–Al(s)": [1.74], "H3–Al(s)": [1.74], "H4–Al(s)": [1.8]}, "own_bonds_Å": {"Al1–H3": 1.81, "Al1–H4": 1.76, "Al1–H5": 1.59}, "bader_charge_e": -1.6, "bader_charges_e": {"Al1": 1.67, "F2": -0.93, "H3": -0.85, "H4": -0.82, "H5": -0.69}, "work_function_eV": {"clean": 4.01, "with_it": 4.54}, "d_band_centre_of_the_bonded_atoms_when_clean_eV": 0.47, "largest_move_of_a_slab_atom_Å": 0.18, "wavenumbers_cm-1": "41i 125 159 217 236 407 475 490 580 697 1078 1128 1213 1328 1857", "structure_Å": "Al1 0.00 0.00 1.50; F2 -1.05 2.48 1.66; H3 1.08 -1.44 1.73; H4 1.21 1.27 1.74; H5 -0.92 -0.20 2.78; Ta(s) -0.40 0.04 -1.28; Al(s) 1.01 -2.10 0.12; Al(s) -1.80 2.21 0.11; Al(s) -1.76 -2.09 -0.04; Al(s) 1.03 2.09 0.15"}}, "run_times": ["a search for a fragment's poses with the learned potential PET-MAD (89 atoms): 222 s on 16 vCPUs (Intel Xeon).", "a search for a step's saddles with the learned potential PET-MAD (89 atoms): 652 s on 16 vCPUs (AMD EPYC).", "rev-vdW-DF2 search for a saddle and its ends in our DFT code, with the learned potential PET-MAD choosing the steps, 2 runs (89 atoms): 358 to 1,094 s each on 16 vCPUs (AMD EPYC).", "rev-vdW-DF2 relaxation of a slab in our DFT code (84 atoms): 35 s on 16 vCPUs (AMD EPYC).", "rev-vdW-DF2 single point on a slab in our DFT code, with a search for lower electronic states, 3 runs (84 to 89 atoms): 18 to 240 s each on 16 vCPUs (AMD EPYC).", "r²SCAN+rVV10 single point on a slab in our DFT code, with a search for lower electronic states, 2 runs (84 to 89 atoms): 126 to 240 s each on 16 vCPUs (AMD EPYC).", "optB88-vdW single point on a slab in our DFT code, with a search for lower electronic states, 2 runs (84 to 89 atoms): 29 to 63 s each on 16 vCPUs (AMD EPYC, Intel Xeon).", "RPBE single point on a slab in our DFT code, with a search for lower electronic states, 2 runs (84 to 89 atoms): 28 to 135 s each on 16 vCPUs (AMD EPYC, Intel Xeon).", "searches for saddles and their ends with a learned potential, and not DFT (89 atoms): 28 s on one shared H100.", "rev-vdW-DF2 force constants of an adsorbate by finite differences in our DFT code (89 atoms): 386 s on 16 vCPUs (AMD EPYC)."]}